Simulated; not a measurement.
{"formula": "Pa3Rh3Sb4", "space_group": "I-43d", "property": "point defect", "of": {"defect": "Te on Sb's site"}, "method": {"name": "DD-RSH-CAM supercell at one k-point, with the atoms held where r²SCAN left them after a search in PBEsol, and corrected for its size", "program": "VASP 6.6.1, with our DFT code for the band gap and the permittivities, and pydefect 0.10.1 for the correction", "known_error": "Seventeen donors' levels were 0.19 eV from measured ones on average, but the six deeper than 0.1 eV were 0.4 off and the worst 1.7."}, "notes": ["Charges from +1 to −1 were calculated, in a supercell of 60 atoms whose images lie 9.6 Å apart. There, at one mean-value k-point, away from Γ, VASP relaxed ten defect structures with PBEsol, and then, with r²SCAN, the best at each charge that the defect held. A relaxation stops, often at its first step in the second functional, once it is predicted to gain under 4 meV more in the first or 8 meV in the second, and that gain is counted. One that runs out of steps may have up to 50 meV left. The size correction (after Kumagai and Oba) uses a static permittivity of 54.", "Only the nearest neighbours are listed, so longer bonds may be left out.", "The remaining notes are on the crystal's structure and ground state.", "Few compounds of Pa have been made, so a missing competing phase is likelier than usual."], "caution": "Some of these results are doubtful; see the notes after them.", "structure": {"cell": {"a": 9.608}, "sites": [["Pa", "12a", 0.375, 0, 0.25], ["Rh", "12b", 0.875, 0, 0.25], ["Sb", "16c", 0.0854, 0.0854, 0.0854]], "relaxed_in": "r²SCAN", "starting_structure": "a calculated one from the Alexandria database"}, "values": {"host_band_gap_eV": 0.73, "stable_charges": [1, 0], "further_charges_may_be_stable": true, "transition_levels": [{"charges": "+1/0", "above_valence_band_eV": 0.25, "below_conduction_band_eV": 0.48}]}, "ground_state": {"method": "r²SCAN", "program": "our DFT code", "energy_above_hull_meV_per_atom": 0, "magnetic_order": "none"}, "notes_on_the_results": {"notes": ["VASP then ran DD-RSH-CAM on two of the defect's structures and on the perfect cell, with the atoms held. Those are the states that were stable in r²SCAN or might become so, and the hybrid hasn't tested any other charge. The valence-band top is the perfect cell's highest level, moved by r²SCAN's step from its k-point to the true top, and the gap of 0.7 eV is DD-RSH-CAM's by our DFT code. These values leave out spin–orbit coupling, which narrows the ground state's gap by 0.08 eV. DD-RSH-CAM's share of exact exchange falls from 100% at short range to 3% at long range, which is the inverse of the crystal's electronic permittivity, and is half way between at 0.3 Å. Where a band edge is made of d levels whose shell isn't full, DD-RSH-CAM's gap can be far too wide: by 1 to 3 eV in the monoxides from MnO to NiO (Liu et al., 2020, J. Phys.: Condens. Matter 32, 015502). In our tests it is 0.7 eV too wide in TiO₂, whose shell is empty, and in LiCoO₂, whose cobalt has no moment, it is 6.5 eV where HSE06 gives 4.2. Where a band edge is made of f levels, DD-RSH-CAM's gap can be far too wide. In our tests of CeO₂ and ThO₂, whose f shells are empty, it is 5.0 and 7.3 eV, where HSE06 gives 3.6 and 6.1.", "As the Fermi level rises through the gap, the defect's charge goes from +1 to 0. (+1/0) lies 0.25 eV above the valence-band top and 0.48 eV below the conduction-band bottom. No negative state was found to be stable in the gap.", "Counting from the valence-band top, the study from r²SCAN's energies, in HSE06's gap of 0.9 eV, has (+1/0) shallow, about 0.021 eV from the conduction-band bottom by a hydrogen-like model.", "At a charge of +1, it has 3 Rh at 2.69 Å, where Sb had 3 Rh at 2.69 Å. At a charge of 0, with one unpaired electron and 91% of the atoms' spin on one Pa, it has 3 Rh at 2.69 Å, where Sb had 3 Rh at 2.69 Å.", "Much of the conduction-band bottom lies on Pa, whose 5f levels r²SCAN misplaces, so the defect's levels are less sure than usual. At a charge of −1 the extra electrons spread widely from each of the search's usual starting structures that settled in PBEsol, whose conduction band lies too low. So four distorted starting structures were relaxed again at a k-point where that band lies 0.09 eV higher. None gave a settled structure with those electrons localised in the gap. A DX centre isn't ruled out.", "The remaining notes are on the crystal's structure and ground state.", "The ground state's band edges weren't searched for again with spin–orbit coupling, so its gap with that may be too wide.", "In r²SCAN, a gap as narrow as this crystal's is often half the real one, or less."]}, "run_times": {"this_property": ["Our DFT code, r²SCAN DFPT permittivity and Born charges with their ground state (20 atoms, 5×5×5 k-mesh, 8×8×8 k-mesh for the field's response in a reduced basis): 11 min on 16 vCPUs (Intel Xeon).", "Our DFT code, RPA@r²SCAN dielectric matrix at one q-point with its ground state (20 atoms, 1 k-point, 1,850 empty bands, 150 eV screening cutoff): 93 s on 16 vCPUs (Intel Xeon).", "Our DFT code, DD-RSH-CAM single point (20 atoms, 32 k-points): 3.3 min on 16 vCPUs (Intel Xeon).", "Our DFT code, DD-RSH-CAM's screened stand-in single point with band energies (20 atoms, 32 k-points, bands at 3 k-points): 2.9 min on 16 vCPUs (AMD EPYC).", "Our DFT code, r²SCAN single point (20 atoms, 3×3×3 k-mesh): 23 s on 4 vCPUs (Intel Xeon).", "Our DFT code, HSE06 single point with band energies (20 atoms, 32 k-points, bands at 3 k-points): 2.8 min on 16 vCPUs (AMD EPYC).", "Our DFT code, r²SCAN single point with band energies (20 atoms, 4×4×4 k-mesh, bands at 4 k-points): 54 s on 4 vCPUs (Intel Xeon).", "Our DFT code, r²SCAN DFPT Γ-point phonons, permittivity and Born charges with their ground state (20 atoms, 5×5×5 k-mesh, 8×8×8 k-mesh for the field's response in a reduced basis): 22 min on 32 vCPUs (Intel Xeon).", "pydefect, finite-size charge corrections, 10 runs: 2 to 3 s each on 4 vCPUs, summing to 21 s.", "Its runs, timed or not, include those on the perfect crystal, and the semilocal search for the defect's structures."]}}